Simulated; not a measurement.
{"formula": "PbAl2O4", "space_group": "Ama2", "property": "effective masses", "method": {"name": "r²SCAN without spin–orbit coupling or phonons, as the bare bands' conductivity masses, averaged over each edge's carriers at 300 K", "program": "The DFT code and BoltzTraP2 26.3.1", "known_error": "Without spin–orbit coupling, masses in compounds of Tl, Pb, Bi, Po or At can be far off, and in our tests on two lead chalcogenides were about four times the measured ones or more."}, "notes": ["A carrier's mass is the harmonic mean over directions.", "The distance to the next band is the least at one k-point, among the states within 0.1 eV of the edge.", "Spin–orbit coupling on its heavy atoms can change the masses markedly.", "Coordinates of k are in the reciprocal axes of the conventional cell.", "The remaining notes are on the crystal's structure and ground state.", "The gap in r²SCAN is typically 20 to 30% too narrow, by our tests.", "With spin–orbit coupling a gap in r²SCAN is usually too narrow, so it needn't be nearer the real one than the gap without."], "structure": {"cell": {"a": 8.467, "b": 9.252, "c": 5.084}, "sites": [["Pb", "4b", 0.25, 0.0299, 0], ["Al", "8c", 0.0542, 0.1718, 0.4687], ["O", "4a", 0, 0, 0.3588], ["O", "4b", 0.25, 0.1856, 0.3501], ["O", "8c", 0.0555, 0.1911, 0.8126]], "relaxed_in": "r²SCAN", "starting_structure": "a measured one from the Crystallography Open Database"}, "values": {"electron_mass_mₑ": 1.0, "electron_masses_by_direction_mₑ": {"along c": 0.68, "along a": 0.78, "along b": 5.7}, "electron_density_of_states_mass_mₑ": 2.0, "effective_density_of_conduction_states_at_300_K_per_cm3": 7.2e+19, "conduction_bottom_at": "zone-boundary point k = (0, 0.5, 0.5)", "distance_to_the_next_conduction_band_eV": 1.06, "hole_mass_mₑ": 2.5, "hole_masses_by_direction_mₑ": {"along b": 1.5, "along a": 2.2, "along c": 12}, "hole_density_of_states_mass_mₑ": 5.7, "effective_density_of_valence_states_at_300_K_per_cm3": 3.4e+20, "valence_top_at": "zone-boundary point k = (0, 0.5, 0.5)", "distance_to_the_next_valence_band_eV": 0.07}, "ground_state": {"method": "r²SCAN", "program": "dft", "energy_above_hull_meV_per_atom": 6, "magnetic_order": "none"}, "run_times": {"this_property": ["r²SCAN single point with band energies (14 atoms, 48 k-points, bands at 63 k-points): 14 s on 4 vCPUs (AMD EPYC).", "r²SCAN single point with band energies, 4 runs (14 atoms, 48 k-points): from 18 s (bands at 252 k-points) to 22 s (bands at 284 k-points) on 16 vCPUs (AMD EPYC), summing to 77 s.", "BoltzTraP2, band interpolation and Boltzmann transport (14 atoms, 5 bands, 563 irreducible k-points): 10 s on 4 vCPUs (Intel Xeon).", "Together these used 22 vCPU-minutes."]}}